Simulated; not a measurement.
{"material": "amorphous SiO₂/largely crystalline HfO₂ with an oxide layer of 75% Tl and 25% Sc", "family": "dipole layers between amorphous silica and largely crystalline hafnia", "design": {"dopant": "Sc", "codopant": "Tl", "share": 75}, "added_cations_1e14_per_cm2": {"Sc": 1.81, "Tl": 5.44}, "method": "Learned potentials made this structure. NEP89 quenched the two films, and PET-MAD relaxed them, and then, with every mass set to 25 u, melted the middle of the stack at 5000 K, held it at 3200 K for 4.5 ps, cooled it to 1400 K in 9 ps and then to 100 K, and relaxed it. r²SCAN at 500 eV (PAW, Γ point, dipole correction) then relaxed it for up to 12 steps, towards 0.12 eV/Å. Atoms tagged 0 stayed where the potentials put them, and those tagged 2 moved as one body. The undoped stacks' and crystalline oxides' values were calculated beforehand in the DFT code, with the same PAW files. A threshold shift is the vacuum step of a blank, which is the same stack with a layer of HfO₂, less this stack's.", "check_against_measurements": "This method missed its check: for six elements, differences between mean shifts were 0.32 V off, where 0.25 was allowed and predicting no change gives 0.44. That supports a large change's direction, and not its size. The other quantities are unchecked. Measured with Sc alone, in other stacks: −0.05 V for a whole film of its oxide, with fixed charge taken out (Adachi et al., ECS Transactions 11(4), 157, 2007). No measured shift was compared for Tl.", "limits": "There is no silicon channel, gate metal or fixed charge, and the layer was put at the interface by hand. The potentials have no explicit long-range electrostatics. PET-MAD's energies favour large dipoles more than r²SCAN's do, so it probably exaggerates differences between layers. The slab's free faces can set its gap. The melt's height is fixed by an assumed volume for each oxide, which the added thickness mostly repeats.", "note": "This is one small glass. Its step scatters from glass to glass by 0.6 to 1.2 V, depending on the layer, so only the mean of many is a prediction. A state's shares are as the DFT code divides it among the atoms, and another division would give other shares.", "zero_of_the_shifts": "The blank only adds HfO₂ to HfO₂, which should shift nothing, yet its vacuum step lies 0.26 ± 0.05 V from that of the stack with no layer, for an unknown cause. So the zero of these shifts is unsure by about that much, and those from the blank were mostly more negative than the measured ones.", "threshold_shift_of_all_cells_V": {"mean": -1.043, "standard_error": 0.072, "cells": 125, "mean_from_the_stack_with_no_layer": -0.776}, "r2SCAN": {"vacuum_step_hafnia_less_silica_eV": -0.097, "slab_gap_eV": 3.689, "highest_filled_state_shares": {"O": 0.59, "Si": 0.01, "Hf": 0.03, "Tl": 0.37, "Sc": 0.01}, "lowest_empty_state_shares": {"O": 0.39, "Si": 0.03, "Hf": 0.0, "Tl": 0.58, "Sc": 0.0}, "threshold_shift_V": -1.447, "largest_force_left_eV_per_angstrom": 0.094, "dopants": {"Sc": {"effective_coordination_number": 4.37, "oxygen_bond_angstrom": 2.025, "share_of_its_oxygens_on_Si": 0.33, "share_of_its_oxygens_on_Hf": 0.67}, "Tl": {"effective_coordination_number": 5.03, "oxygen_bond_angstrom": 2.808, "share_of_its_oxygens_on_Si": 0.71, "share_of_its_oxygens_on_Hf": 0.39}}, "Si_O_Si_bridges": 45, "oxygens_on_one_Si": 7, "O_O_bonds": 0}, "structure_from_the_learned_potentials": {"cell_angstrom": [10.5, 10.5, 29.0], "elements": "O Si Si Si O O O Si O O O O O O O Si O O Si Si O O Si O O Si O O Si O Si O Si O Si O O O Si O O O O O Si Si O O O Si O O O O Si O O Si O O O O O Si O Si O Si Si Si O O O O O Hf O Hf O O Hf Hf Hf Hf Hf O O O Hf O O O O Hf O Hf O O O O O O O O O O O O O Hf O Hf Hf O Hf Hf O O O O Hf Hf O O O Hf O O Hf O Hf Hf Hf O O O Hf O O O O Hf O O O Tl O O Tl O Tl Tl Tl O Tl Sc Sc O", "tags": "11101010011010101100010010001110100001111110111101101010100001010011101011112111111121212122222122121222122212212221111121112221112222112212212111111111111111", "positions_angstrom": [[9.023, 10.079, 12.865], [5.997, 9.529, 10.177], [4.526, 7.319, 11.194], [6.634, 8.382, 7.409], [5.819, 2.089, 12.503], [3.826, 2.789, 8.724], [5.653, 0.613, 10.244], [9.465, 2.589, 8.176], [0.504, 2.255, 7.712], [4.962, 2.744, 16.169], [4.632, 8.666, 10.274], [0.215, 10.23, 7.67], [6.019, 9.518, 14.258], [9.564, 5.928, 5.989], [8.239, 2.285, 13.226], [0.152, 10.073, 6.034], [2.337, 4.251, 10.416], [5.028, 4.232, 10.662], [8.408, 1.641, 5.74], [4.251, 2.934, 7.184], [5.741, 6.997, 7.41], [5.726, 5.32, 16.451], [5.97, 5.375, 7.331], [7.142, 5.053, 6.268], [7.282, 4.211, 11.642], [5.689, 0.572, 6.002], [8.088, 7.968, 6.865], [10.138, 7.206, 8.299], [10.148, 1.281, 10.572], [0.489, 6.035, 10.369], [6.587, 5.109, 10.406], [8.391, 1.663, 7.374], [3.751, 3.413, 10.244], [6.766, 9.087, 8.851], [2.854, 0.858, 6.047], [1.548, 0.157, 5.375], [4.211, 0.313, 5.332], [1.089, 0.885, 9.889], [9.586, 6.779, 9.912], [3.86, 4.632, 14.7], [5.871, 6.507, 10.895], [8.233, 5.954, 10.012], [1.606, 5.6, 12.766], [4.683, 4.481, 6.884], [8.642, 9.414, 11.407], [4.655, 9.271, 13.496], [7.049, 9.191, 11.376], [9.464, 2.508, 9.774], [3.076, 2.492, 6.122], [6.922, 3.209, 12.877], [3.064, 6.691, 10.822], [6.43, 4.784, 8.767], [9.486, 8.104, 10.919], [9.149, 4.119, 7.78], [5.25, 4.16, 15.409], [2.651, 0.53, 7.658], [4.478, 7.819, 12.74], [9.586, 7.378, 6.766], [9.504, 0.503, 5.341], [8.792, 3.213, 5.341], [6.974, 1.133, 5.151], [3.586, 2.075, 11.158], [6.045, 9.573, 6.496], [4.886, 1.206, 11.564], [5.433, 1.809, 7.038], [8.686, 4.574, 6.286], [9.102, 0.074, 10.362], [9.412, 1.161, 13.299], [1.853, 5.633, 11.2], [1.196, 0.878, 8.291], [10.47, 1.592, 12.099], [10.424, 8.464, 5.869], [8.394, 2.446, 20.235], [4.827, 7.97, 16.169], [1.482, 2.51, 20.19], [6.841, 8.96, 19.662], [10.179, 1.229, 22.034], [3.004, 3.897, 19.58], [3.076, 7.963, 18.091], [8.65, 4.733, 19.038], [1.589, 1.121, 18.421], [10.188, 8.569, 19.678], [4.9, 1.653, 17.966], [8.145, 1.154, 18.345], [6.679, 5.008, 23.422], [1.106, 4.874, 19.18], [4.93, 8.96, 23.787], [7.869, 0.268, 16.625], [4.93, 7.592, 22.316], [2.98, 2.63, 18.02], [3.174, 3.758, 21.837], [6.678, 6.476, 22.028], [10.182, 3.757, 21.84], [10.178, 5.007, 23.425], [3.176, 1.228, 22.031], [10.116, 3.592, 19.682], [4.926, 3.711, 23.787], [1.431, 8.957, 23.788], [1.098, 10.072, 19.551], [10.178, 6.476, 22.032], [6.763, 2.691, 18.101], [1.43, 3.71, 23.799], [1.428, 0.9, 23.849], [8.428, 0.903, 23.848], [1.498, 7.681, 20.267], [8.425, 6.155, 23.846], [6.686, 3.756, 21.839], [4.93, 0.901, 23.841], [6.669, 8.091, 17.888], [4.929, 2.342, 22.316], [6.686, 9.005, 21.833], [1.579, 6.304, 17.673], [1.428, 7.592, 22.314], [1.427, 6.153, 23.846], [8.429, 7.594, 22.314], [3.117, 9.055, 16.271], [6.433, 3.962, 14.235], [1.731, 0.028, 16.768], [10.498, 7.508, 18.02], [10.152, 2.066, 18.231], [10.178, 10.254, 23.42], [3.038, 9.054, 19.777], [4.629, 0.077, 16.684], [4.925, 8.183, 20.11], [3.18, 6.477, 22.032], [6.681, 10.257, 23.418], [10.181, 9.006, 21.832], [6.3, 0.303, 18.969], [6.822, 3.973, 19.667], [8.404, 7.695, 20.245], [1.428, 2.344, 22.323], [8.43, 2.346, 22.321], [3.178, 10.253, 23.418], [8.434, 3.711, 23.798], [1.116, 4.994, 16.231], [4.346, 10.424, 12.363], [3.177, 5.006, 23.423], [6.682, 1.228, 22.029], [4.861, 2.923, 19.951], [4.93, 6.154, 23.849], [8.432, 8.96, 23.79], [5.044, 6.658, 17.771], [3.178, 9.005, 21.832], [5.993, 5.648, 19.237], [3.244, 9.45, 14.312], [1.595, 5.164, 7.87], [8.754, 9.992, 19.28], [3.483, 0.369, 19.069], [9.492, 3.286, 15.803], [3.426, 5.442, 18.321], [9.907, 9.449, 15.722], [2.828, 1.955, 14.846], [8.454, 6.233, 17.0], [2.075, 7.328, 15.818], [1.697, 9.265, 12.27], [6.25, 9.497, 16.228], [2.206, 5.66, 14.688], [10.172, 1.171, 14.682]]}, "structure_after_r2SCAN": {"cell_angstrom": [10.5, 10.5, 29.0], "elements": "O Si Si Si O O O Si O O O O O O O Si O O Si Si O O Si O O Si O O Si O Si O Si O Si O O O Si O O O O O Si Si O O O Si O O O O Si O O Si O O O O O Si O Si O Si Si Si O O O O O Hf O Hf O O Hf Hf Hf Hf Hf O O O Hf O O O O Hf O Hf O O O O O O O O O O O O O Hf O Hf Hf O Hf Hf O O O O Hf Hf O O O Hf O O Hf O Hf Hf Hf O O O Hf O O O O Hf O O O Tl O O Tl O Tl Tl Tl O Tl Sc Sc O", "tags": "11101010011010101100010010001110100001111110111101101010100001010011101011112111111121212122222122121222122212212221111121112221112222112212212111111111111111", "positions_angstrom": [[9.057, 9.978, 12.856], [6.007, 9.469, 10.197], [4.565, 7.236, 11.197], [6.634, 8.382, 7.409], [5.863, 1.998, 12.503], [3.826, 2.789, 8.724], [5.636, 0.54, 10.27], [9.465, 2.589, 8.176], [0.504, 2.255, 7.712], [5.056, 2.415, 16.192], [4.658, 8.583, 10.278], [0.215, 10.23, 7.67], [6.083, 9.309, 14.317], [9.564, 5.928, 5.989], [8.288, 2.166, 13.231], [0.152, 10.073, 6.034], [2.369, 4.181, 10.429], [5.067, 4.151, 10.662], [8.408, 1.641, 5.74], [4.251, 2.934, 7.184], [5.741, 6.997, 7.41], [5.767, 4.987, 16.541], [5.97, 5.375, 7.331], [7.142, 5.053, 6.268], [7.304, 4.125, 11.671], [5.689, 0.572, 6.002], [8.088, 7.968, 6.865], [10.138, 7.206, 8.299], [10.154, 1.238, 10.579], [0.545, 5.989, 10.344], [6.622, 5.03, 10.426], [8.391, 1.663, 7.374], [3.779, 3.339, 10.269], [6.766, 9.087, 8.851], [2.854, 0.858, 6.047], [1.548, 0.157, 5.375], [4.211, 0.313, 5.332], [1.095, 0.876, 9.884], [9.617, 6.719, 9.91], [3.914, 4.309, 14.752], [5.916, 6.433, 10.902], [8.292, 5.854, 10.021], [1.646, 5.484, 12.77], [4.683, 4.481, 6.884], [8.669, 9.347, 11.396], [4.722, 9.134, 13.541], [7.074, 9.128, 11.375], [9.461, 2.466, 9.774], [3.076, 2.492, 6.122], [6.975, 3.095, 12.903], [3.106, 6.606, 10.825], [6.43, 4.784, 8.767], [9.5, 8.036, 10.907], [9.149, 4.119, 7.78], [5.31, 3.859, 15.471], [2.651, 0.53, 7.658], [4.537, 7.716, 12.736], [9.586, 7.378, 6.766], [9.504, 0.503, 5.341], [8.792, 3.213, 5.341], [6.974, 1.133, 5.151], [3.614, 1.997, 11.177], [6.045, 9.573, 6.496], [4.898, 1.116, 11.61], [5.433, 1.809, 7.038], [8.686, 4.574, 6.286], [9.119, 0.021, 10.361], [9.456, 1.042, 13.318], [1.89, 5.562, 11.21], [1.196, 0.878, 8.291], [10.491, 1.513, 12.11], [10.424, 8.464, 5.869], [8.487, 1.991, 20.264], [4.928, 7.615, 16.238], [1.57, 2.076, 20.223], [6.948, 8.547, 19.714], [10.268, 0.763, 22.066], [3.085, 3.47, 19.612], [3.149, 7.569, 18.122], [8.741, 4.293, 19.086], [1.679, 0.693, 18.474], [10.273, 8.143, 19.72], [4.996, 1.265, 18.005], [8.254, 0.718, 18.382], [6.768, 4.542, 23.454], [1.183, 4.424, 19.17], [5.019, 8.494, 23.819], [8.034, -0.204, 16.67], [5.019, 7.126, 22.348], [3.063, 2.215, 18.045], [3.263, 3.291, 21.868], [6.768, 6.009, 22.06], [10.271, 3.291, 21.872], [10.267, 4.54, 23.457], [3.266, 0.762, 22.063], [10.204, 3.151, 19.719], [5.015, 3.244, 23.819], [1.52, 8.49, 23.82], [1.193, 9.644, 19.605], [10.267, 6.01, 22.064], [6.877, 2.261, 18.12], [1.52, 3.243, 23.831], [1.517, 0.433, 23.881], [8.518, 0.437, 23.88], [1.587, 7.231, 20.289], [8.514, 5.688, 23.878], [6.775, 3.289, 21.871], [5.019, 0.435, 23.873], [6.784, 7.684, 17.941], [5.018, 1.876, 22.348], [6.775, 8.539, 21.865], [1.666, 5.91, 17.73], [1.517, 7.125, 22.346], [1.516, 5.687, 23.878], [8.518, 7.127, 22.346], [3.213, 8.692, 16.323], [6.495, 3.783, 14.29], [1.787, -0.37, 16.805], [10.58, 7.109, 18.046], [10.246, 1.637, 18.258], [10.268, 9.787, 23.452], [3.114, 8.632, 19.822], [4.723, -0.289, 16.724], [5.011, 7.725, 20.107], [3.269, 6.011, 22.064], [6.77, 9.79, 23.45], [10.27, 8.539, 21.864], [6.396, -0.126, 18.974], [6.92, 3.536, 19.699], [8.496, 7.255, 20.275], [1.517, 1.878, 22.355], [8.52, 1.88, 22.353], [3.267, 9.786, 23.45], [8.523, 3.245, 23.83], [1.207, 4.636, 16.249], [4.399, 10.336, 12.448], [3.267, 4.539, 23.455], [6.771, 0.761, 22.061], [4.948, 2.485, 19.959], [5.019, 5.687, 23.881], [8.521, 8.493, 23.822], [5.111, 6.306, 17.89], [3.267, 8.538, 21.863], [6.092, 5.208, 19.276], [3.321, 9.234, 14.381], [1.616, 5.149, 7.924], [8.839, 9.577, 19.36], [3.572, -0.059, 19.107], [9.573, 3.042, 15.921], [3.504, 5.06, 18.42], [10.021, 9.16, 15.615], [2.888, 1.7, 14.967], [8.494, 5.899, 17.06], [2.186, 6.97, 15.847], [1.712, 9.24, 12.436], [6.348, 9.117, 16.295], [2.255, 5.349, 14.712], [10.22, 0.982, 14.696]]}, "run_times": ["melt and quench of 2 cells with the learned potential PET-MAD, 64 runs (158 atoms): 2,250 to 5,019 s each on 4 vCPUs (AMD EPYC, Intel Xeon).", "r²SCAN relaxation, 125 runs (158 atoms): 89 to 966 s each on 16 vCPUs (AMD EPYC, Intel Xeon).", "HSE06 single point, 4 runs (158 atoms): 521 to 695 s each on 16 vCPUs (AMD EPYC, Intel Xeon)."]}